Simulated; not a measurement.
{"formula": "Sr6PtAu2", "space_group": "P2_1/c", "property": "relaxed structure and formation energy", "method": {"name": "r²SCAN", "program": "our DFT code", "known_error": "On alloys and other crystals with few anions or none in our tests, it missed measured formation enthalpies by 0.05 eV per atom and volumes by 1.5% on average. Its competing phases and elements may have used any of our builds. Put on one zero, their energies agreed within 0.13 meV per atom in nine of ten, but about one magnetic run in fifty ended in another state."}, "notes": ["A learned potential took the relaxation's first steps, and DFT finished it. No distortion of lower symmetry was looked for, except any that an order of spins or orbitals brings, so the crystal may be unstable against one.", "The values with spin–orbit coupling rest on a further run, with no atom moved. All the others leave it out. In our tests on six compounds, our DFT code and VASP differed by 0.01 eV per atom on average in the coupling's effect on the formation energy.", "The hull is built from a list of measured and predicted phases of these elements, in the same method. Most of those were relaxed by a learned potential and then loosely by DFT, which in a few left the potential's cell as it was.", "In our tests the cohesive energies of 22 transition metals missed by 0.4 eV per atom on average, and a compound carries its elements' errors in proportion.", "The states at the Fermi level are averaged over about 0.1 eV.", "A label such as Sr1 counts that element's sites, in the structure's order.", "The formation energy is relative to fcc Sr (ferromagnetic in r²SCAN, unlike the real metal; the moments lower that metal by about 8 meV per Sr atom), fcc Pt and fcc Au.", "Our list of phases has no other structure of this formula, so none was compared."], "structure": {"cell": {"a": 7.493, "b": 8.141, "c": 13.049, "beta": 121.18}, "sites": [["Sr", "4e", 0.0803, 0.0544, 0.2428], ["Sr", "4e", 0.2489, 0.6861, 0.0794], ["Sr", "4e", 0.3858, 0.1776, 0.0647], ["Pt", "2a", 0, 0, 0], ["Au", "4e", 0.3165, 0.1104, 0.7658]], "relaxed_in": "r²SCAN", "before_relaxation": {"source": "a calculated one from the Alexandria database", "space_group": "P2_1/c", "cell": {"a": 7.45, "b": 8.269, "c": 13.162, "beta": 122.84}, "sites": [["Sr", "4e", 0.0906, 0.0474, 0.2468], ["Sr", "4e", 0.238, 0.6847, 0.0717], ["Sr", "4e", 0.3945, 0.1749, 0.0672], ["Pt", "2a", 0, 0, 0], ["Au", "4e", 0.305, 0.1131, 0.7539]]}}, "values": {"formation_energy_eV_per_atom": -0.621, "energy_above_hull_meV_per_atom": 17, "cohesive_energy_eV_per_atom": 3.21, "band_gap_eV": 0.0, "states_at_fermi_level_per_eV_per_atom": 0.59, "unenhanced_sommerfeld_coefficient_mJ_per_K2_per_mol_of_atoms": 1.4, "density_g_per_cm3": 5.44, "volume_Å3_per_atom": 37.84, "magnetic_order": "none", "formation_energy_with_spin_orbit_eV_per_atom": -0.605, "band_gap_with_spin_orbit_eV": 0.0, "states_at_fermi_level_with_spin_orbit_per_eV_per_atom": 0.57, "dimensions_of_bonding": 3, "is_polar": false, "nearest_neighbours_Å": {"Sr–Pt": 2.94, "Sr–Au": 3.18}, "neighbours": {"Sr1": "1 Pt at 2.94 Å and 2 Au at 3.18 and 3.21 Å", "Sr2": "1 Pt at 3.01 Å and 2 Au at 3.26 and 3.27 Å", "Sr3": "1 Pt at 2.94 Å and 3 Au (1 at 3.20, 1 at 3.40 and 1 at 3.70 Å)", "Pt": "6 Sr (4 at 2.94 and 2 at 3.01 Å) [octahedron]", "Au": "7 Sr at 3.18 to 3.70 Å"}, "shortest_distances_of_other_pairs_Å": {"Sr–Sr": 3.99}, "lowest_mixture_of_other_formulas": [{"formula": "Sr3Au2", "space_group": "R-3", "share_of_atoms": 0.556, "formation_energy_eV_per_atom": -0.693, "structure_is_from": "the Materials Project"}, {"formula": "Sr3Pt", "space_group": "P6_322", "share_of_atoms": 0.444, "formation_energy_eV_per_atom": -0.571, "structure_is_from": "OQMD"}], "energy_above_that_mixture_meV_per_atom": 17}, "notes_on_the_results": {"notes": ["The relaxed crystal is itself among the listed phases, one from Alexandria.", "No lower state came from starting with parallel spins."]}, "run_times": {"relaxation_and_ground_state": ["The learned potential PET-MAD, first guess at the structure, which DFT may not use (18 atoms): 13 s on 4 vCPUs (AMD EPYC).", "Our DFT code, r²SCAN single point (18 atoms, 18 k-points, spin-polarised): 2.2 min on 4 vCPUs (Intel Xeon).", "Our DFT code, r²SCAN single point, 3 runs (18 atoms, 60 k-points, light settings): from 15 s to 57 s (both of those: spin-polarised) on 16 vCPUs, summing to 90 s.", "Our DFT code, r²SCAN relaxation, 2 runs (18 atoms): 22 s (60 k-points, 6 steps) and 41 s (126 k-points, 2 steps) on 16 vCPUs.", "Our DFT code, r²SCAN single point with band energies (18 atoms, 72 k-points, bands at 126 k-points): 1.8 min on 16 vCPUs (Intel Xeon).", "Our DFT code, r²SCAN single point with density of states (18 atoms, 36 k-points, 288-point k-mesh for the density of states): 40 s on 16 vCPUs (Intel Xeon).", "Our DFT code, r²SCAN+SOC single point with density of states (18 atoms, 36 k-points, 288-point k-mesh for the density of states): 3.2 min on 16 vCPUs (Intel Xeon).", "Together these used 2.3 vCPU-hours."]}}